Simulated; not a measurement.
{"formula": "Cs2MnRhS4", "space_group": "C2/c", "property": "band gap", "method": {"name": "HSE06, without phonons or spin–orbit coupling", "program": "dft", "known_error": "In our tests on 44 magnetic insulators of 3d metals, HSE06 missed the measured gap, mostly an edge of absorption, by 0.7 eV on average, and was usually too wide."}, "notes": ["Whether the gap is direct is judged in the zone of the magnetic cell, which is twice as large as the crystal's primitive cell and folds its bands.", "The remaining notes are on the crystal's structure and ground state.", "r²SCAN+rVV10 can choose the wrong magnetic order, or give one to a crystal that really has none."], "caution": "Some of these results are doubtful; see the notes after them.", "values": {"band_gap_eV": 0.84, "gap_type": "indirect", "least_direct_gap_eV": 0.91}, "structure": {"cell": {"a": 14.286, "b": 5.388, "c": 13.034, "beta": 117.7}, "sites": [["Cs", "8f", 0.1783, 0.2345, 0.0967], ["Mn", "4e", 0, 0.4831, 0.25], ["Rh", "4e", 0, 0.9852, 0.25], ["S", "8f", 0.0603, 0.2738, 0.6577], ["S", "8f", 0.1326, 0.246, 0.3694]], "relaxed_in": "r²SCAN+rVV10", "starting_structure": "a calculated one from the Alexandria database"}, "ground_state": {"method": "r²SCAN+rVV10", "program": "dft", "energy_above_hull_meV_per_atom": 126, "band_gap_eV": 0.2, "magnetic_order": "antiferromagnetic"}, "notes_on_the_results": {"notes": ["HSE06 can hold up moments and open a false gap in a compound of a 4d or 5d metal that is really a metal, as many ruthenates and molybdates are.", "The remaining notes are on the crystal's structure and ground state.", "The crystal's relaxation began in space group Fddd with 16 atoms in the primitive cell, and didn't keep that symmetry.", "Against the structure on which the magnetic orders were first compared, the lowest one's relaxation strains the crystal by up to 5.6% and shifts atoms by up to 0.71 Å.", "Calculated moments can open a gap as narrow as this crystal's in one that is really a metal, as r²SCAN's do in TaSe₂, though a real gap may also be wider."]}, "run_times": {"this_property": ["HSE06 single point with band energies, 3 runs (32 atoms, 8 k-points, bands at 7 k-points, spin-polarised): 78 s to 2.0 min each on 32 vCPUs, summing to 4.6 min.", "PBEsol+U single point, 4 runs (32 atoms, 4 k-points, spin-polarised): 19 to 41 s each on 4 vCPUs (Intel Xeon), summing to 1.8 min.", "PBEsol+U search for the lowest filling of the orbitals (32 atoms, 4 k-points, spin-polarised, light settings): 52 s on 4 vCPUs (Intel Xeon).", "PBEsol+U single point (32 atoms, 4 k-points, spin-polarised): 48 s on 4 vCPUs (Intel Xeon).", "Together these used 2.7 vCPU-hours."]}}